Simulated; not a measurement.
{"formula": "CoIr", "space_group": "R-3m", "property": "magnetocrystalline anisotropy and orbital moments", "method": {"name": "r²SCAN with spin–orbit coupling, in the projected form, by second variation, summed by tetrahedra", "program": "dft", "known_error": "On 20 ferromagnetic metals in our tests, given their measured structures and orders, it had the measured easy direction for 16 and the anisotropy constant within a factor of two for 10, but another order can reverse its sign. r²SCAN has no unique form for spins that can tilt. On 60 random magnets with small cells, in the DFT code but with smearing, older PAW data and coarser k-meshes, the spin–orbit part in its multicollinear form, which we trust less, differed from the projected form's by a median of 21%, and had the other sign for 6. In the projected form, second variation came within 10% of self-consistent runs for 56 of the 58 of those that had both."}, "notes": ["With so heavy an element, second variation can be a third off a self-consistent result.", "The anisotropy is for 0 K, and includes the dipolar energy. We haven't tested the orbital moments against measurements.", "The remaining notes are on the crystal's structure and ground state.", "r²SCAN puts the magnetic metals Cr, Fe and Co too low in energy beside many of their compounds, so one that has been made can seem unstable, most of all where that element is among its competing phases.", "r²SCAN can give a metal moments that are too large, or that the real one lacks, and can choose the wrong order."], "caution": "The crystal's structure or ground state is in some doubt; see the notes after the results.", "structure": {"cell": {"a": 2.652, "c": 12.611}, "sites": [["Co", "3a", 0, 0, 0], ["Ir", "3b", 0, 0, 0.5]], "relaxed_in": "r²SCAN", "starting_structure": "a calculated one from the Open Quantum Materials Database"}, "values": {"anisotropy_constant_MJ_per_m3": 3.51, "anisotropy_energy_meV_per_magnetic_atom": 0.56, "easy_axis": "c", "direction_is_clear_of_the_k_point_error": true, "orbital_moments_μB": {"spins along c": {"Co": 0.112, "Ir": 0.015}, "spins along a": {"Co": 0.074, "Ir": 0.066}}}, "ground_state": {"method": "r²SCAN", "program": "dft", "energy_above_hull_meV_per_atom": 46, "magnetic_order": "antiferromagnetic"}, "notes_on_the_results": {"notes": ["In the calculated order, spins are parallel out to 2.65 Å, and opposed in half of the Co–Co pairs at 4.47 Å and in none at 4.59 Å. The real crystal's pattern can be another.", "Spin–orbit coupling is added to the collinear state by second variation. In r²SCAN the spin moments within atomic spheres are Co ±2.00; Ir ±0.42 and 0.00 μB. The magnetic atoms are taken to be those of Co.", "The easy axis is c. Spins at right angles to it, along a, cost 0.56 meV per magnetic atom more, so K = 3.51 MJ/m³, to within about 0.20 from the k-points and how they are summed.", "In meV per magnetic atom, the energy along a less that along c is made of +0.71 from spin–orbit coupling in second variation with smearing, −0.06 from removing the smearing and −0.09 from the dipolar fields between the atoms (without a sample's shape). Half the change in each element's spin–orbit energy is Co +0.25, Ir +0.42. That splits what two elements cause together equally between them, and would add up to the first part if second order were exact.", "Orbital moments are means over a site's atoms, projected on orthogonalised (Löwdin) atomic orbitals, in second variation, and positive where parallel to the atom's spin.", "The dipolar part is summed over the spin density of the run without spin–orbit coupling. It leaves out each atom's field on itself, taking an atom to be all the points that lie nearest to it.", "In its projected form, r²SCAN sees the spin density only along the direction that is being tested, so a tilt of the spins away from that direction has no exchange field.", "The finest k-mesh has 10,584 points. The directions' energies are summed on it by tetrahedra, which have no smearing but converge more slowly with the k-mesh. The density, the spin and orbital moments and the elements' shares have a Gaussian smearing of 0.1 eV. The PAW data and the cutoff, of 627 eV, are the defaults of the DFT code.", "The remaining notes are on the crystal's structure and ground state.", "Another structure of this formula, one from the Materials Project in space group P-6m2, lies 35 meV per atom below the crystal.", "In its magnetic order, a distortion shifts atoms by up to 0.01 Å, which is averaged out in the structure that is given."]}, "run_times": {"this_property": ["r²SCAN single point (8 atoms, 392 k-points, spin-polarised): 26 s on 4 vCPUs (Intel Xeon).", "NumPy and SciPy, dipolar sum over the spin density: 4 s on 4 vCPUs (Intel Xeon).", "r²SCAN single point with force-theorem magnetic anisotropy, continued from the converged state, 3 runs (8 atoms, 392 k-points, spin-polarised): from 79 s to 11 min (10,584-point k-mesh for the non-self-consistent bands) on 4 vCPUs (Intel Xeon), summing to 16 min.", "Together these used 66 vCPU-minutes."]}}